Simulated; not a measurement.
{"formula": "Tl4La3PuS8", "space_group": "R-3m", "property": "band gap", "method": {"name": "HSE06, without phonons or spin–orbit coupling", "program": "dft", "known_error": "We have no test on such magnets, and in our tests on four magnetic dioxides of actinides HSE06 missed the measured gap by 0.3 eV on average."}, "notes": ["Spin–orbit coupling, which is left out, splits a partly filled f shell, and may change this gap markedly.", "The remaining notes are on the crystal's structure and ground state.", "A partly filled 5f shell has several states in r²SCAN, and a calculation can end in one that is up to 0.1 eV per atom above the lowest, with another gap and another ranking of the magnetic orders.", "r²SCAN puts the filled 5f levels of plutonium too high and the empty ones too low, so the real gap may be much wider than r²SCAN's.", "r²SCAN+rVV10 can choose the wrong magnetic order, or give one to a crystal that really has none."], "caution": "The crystal's structure or ground state is in some doubt; see the notes after the results.", "structure": {"cell": {"a": 8.438, "c": 22.083}, "sites": [["Tl", "3a", 0, 0, 0], ["Tl", "9e", 0.5, 0, 0], ["La", "9d", 0.5, 0, 0.5], ["Pu", "3b", 0, 0, 0.5], ["S", "6c", 0, 0, 0.2365], ["S", "18h", 0.163, 0.837, 0.5686]], "relaxed_in": "r²SCAN+rVV10", "starting_structure": "a calculated one from the Alexandria database"}, "values": {"band_gap_eV": 2.52, "gap_type": null, "least_direct_gap_eV": null, "band_gap_with_spin_orbit_eV": null}, "ground_state": {"method": "r²SCAN+rVV10", "program": "dft", "energy_above_hull_meV_per_atom": 10, "band_gap_eV": 0.94, "band_gap_with_spin_orbit_eV": 0.81, "magnetic_order": "antiferromagnetic"}, "notes_on_the_results": {"notes": ["Whether the gap is direct is left open, since the calculated cell, of 32 atoms, is nearly 8 copies of a smaller one, whose bands it folds together.", "HSE06 with spin–orbit coupling isn't set up here for magnets. The change that the coupling makes in r²SCAN+rVV10 would leave a gap of 2.40 eV, but what it does to this partly filled shell there needn't hold in HSE06.", "The remaining notes are on the crystal's structure and ground state.", "The ground state's moments on plutonium are the spins alone, without the orbital moments that spin–orbit coupling brings. The real moments on plutonium, and their order, may be quite different, or they may vanish.", "The ground state's band edges weren't searched for again with spin–orbit coupling, so its gap with that may be too wide."]}, "run_times": {"this_property": ["HSE06 single point with band energies, 2 runs (32 atoms, 15 k-points, bands at 7 k-points, spin-polarised): 37 to 60 min each on 32 vCPUs.", "PBEsol+U single point, 2 runs (32 atoms, 3 k-points, spin-polarised): 31 to 51 s each on 4 vCPUs (Intel Xeon).", "PBEsol+U search for the lowest filling of the orbitals (32 atoms, 3 k-points, spin-polarised, light settings): 2.3 min on 4 vCPUs (Intel Xeon).", "Together these used 52 vCPU-hours."]}}